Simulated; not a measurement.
{"formula": "Si", "space_group": "Fd-3m", "property": "infrared spectrum", "method": {"name": "r²SCAN, from the harmonic vibrations at Γ and the Born charges", "program": "dft", "known_error": "In our tests of r²SCAN on 200 measured infrared and Raman lines of 41 crystals, half of the frequencies were within 1.6% and nine in ten within 7%, soft ones worst, but no intensity was compared with a measurement."}, "structure": {"origin_choice": 2, "cell": {"a": 5.444}, "sites": [["Si", "8a", 0.125, 0.125, 0.125]], "relaxed_in": "r²SCAN", "starting_structure": "a measured one from the Crystallography Open Database"}, "values": {"infrared_active_lines": 0, "strongest_line_cm-1": null, "its_intensity_km_per_mol": null, "total_intensity_km_per_mol": 0.0, "highest_polar_longitudinal_frequency_cm-1": null, "lines": [{"frequency_cm-1": 519, "symmetry": "T2g", "relative_intensity": null, "raman_active": true}]}, "measured": ["The measured highest Raman-active phonon that isn't an LO mode is 521 cm⁻¹, at room temperature, by Raman spectroscopy (Shiell et al., Physical Review Letters, 2021).", "A measured frequency includes anharmonicity, which a harmonic one leaves out, and a mode that the measurement doesn't see can lie higher."], "ground_state": {"method": "r²SCAN", "program": "dft", "energy_above_hull_meV_per_atom": 0, "magnetic_order": "none"}, "notes_on_the_results": {"notes": ["By symmetry, the optical modes are T2g, seen in Raman spectra alone.", "The measured lines, matched by symmetry and order, are as quoted by Rai et al. (arXiv:2008.04225; at 300 K).", "No line absorbs infrared light.", "The lines are at their harmonic, transverse frequencies. Stability away from Γ wasn't calculated. Intensities are areas, averaged over directions and for a mole of the formula as it's written. A relative one has the largest as 100, and is null where symmetry forbids the line.", "The remaining notes are on the crystal's structure and ground state.", "At its size, the gap in r²SCAN is typically 20 to 40% too narrow, by our tests, and can be under half the real one."]}, "run_times": {"this_property": ["r²SCAN DFPT Γ-point phonons, permittivity and Born charges with their ground state (2 atoms, 7×7×7 k-mesh, 8×8×8 k-mesh for the field's response in a reduced basis): 9 s on 4 vCPUs (Intel Xeon)."]}}